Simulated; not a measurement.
{"formula": "SrAs2O6", "space_group": "P-31m", "property": "Bader charges", "method": {"name": "r²SCAN, with Bader's analysis of the density", "program": "our DFT code", "known_error": "In our tests on over 100 crystals, our DFT code's and VASP's mean charges of an element differed by 0.01 e in the median, and by about 0.3 e at most, in perchlorates, where our DFT code's match a calculation with all the electrons."}, "notes": ["A Bader charge is not an oxidation state: in a salt it's usually smaller, and in an alloy it also counts how the atoms share the space.", "Our own script averages the atoms' charges, and gives any maximum of the density on a bond between two like atoms of a non-metal or metalloid to those atoms.", "The remaining notes are on the crystal's structure and ground state.", "The gap in r²SCAN is typically 20 to 30% too narrow, by our tests."], "structure": {"cell": {"a": 4.871, "c": 5.46}, "sites": [["Sr", "1a", 0, 0, 0], ["As", "2d", "1/3", "2/3", 0.5], ["O", "6k", 0.3829, 0, 0.31]], "relaxed_in": "r²SCAN", "starting_structure": "a calculated one from the Materials Project"}, "values": {"mean_charges_e": {"Sr": 1.72, "As": 2.87, "O": -1.24}, "mean_basin_volumes_Å3": {"Sr": 17.4, "As": 5.9, "O": 13.8}}, "ground_state": {"method": "r²SCAN", "program": "our DFT code", "energy_above_hull_meV_per_atom": 0, "magnetic_order": "none"}, "run_times": {"this_property": ["Our DFT code, r²SCAN single point with Bader charges (9 atoms, 448 k-points): 13 s on 4 vCPUs (Intel Xeon)."]}}